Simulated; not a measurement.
{"formula": "Pt2Sn", "space_group": "Pnma", "property": "band gap", "method": {"name": "HSE06, without phonons or spin–orbit coupling", "program": "dft", "known_error": "In our tests HSE06 closed several narrow gaps, of up to 0.3 eV, and an optical one of 0.75 eV. A zero can also be false where the real crystal has a lower symmetry."}, "caution": "The crystal's structure or ground state is in some doubt; see the notes after the results.", "structure": {"cell": {"a": 6.428, "b": 3.721, "c": 8.755}, "sites": [["Pt", "4c", 0.0884, 0.25, 0.1977], ["Pt", "4c", 0.1116, 0.25, 0.5954], ["Sn", "4c", 0.1955, 0.25, 0.9022]], "relaxed_in": "r²SCAN", "starting_structure": "a calculated one from the Alexandria database"}, "values": {"band_gap_eV": 0.0, "band_gap_with_spin_orbit_eV": null}, "ground_state": {"method": "r²SCAN", "program": "dft", "energy_above_hull_meV_per_atom": 73, "band_gap_eV": 0.0, "band_gap_with_spin_orbit_eV": 0.0, "magnetic_order": "none"}, "notes_on_the_results": {"notes": ["HSE06 with spin–orbit coupling wasn't run, since so plain a metal would have no gap with it either.", "The remaining notes are on the crystal's structure and ground state.", "Another structure of this formula, one built by analogy with a form of Pt₂Si, in space group I4/mmm, lies 15 meV per atom below the crystal."]}, "run_times": {"this_property": ["HSE06 single point with band energies (12 atoms, 72 k-points, bands at 8 k-points): 43 s on 16 vCPUs (Intel Xeon)."]}}